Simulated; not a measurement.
{"formula": "C16H28Co2N2O22P4", "space_group": "P-1", "property": "magnetic ground state among collinear orders", "method": {"name": "r²SCAN+rVV10", "program": "dft", "known_error": "On insulators without a U in our tests, it told rightly whether a magnet has a net moment or is an antiferromagnet in 124 of 135, missed measured ordered moments by 0.4 μB on average, and gave an order to 9 of 22 that really have none. Its competing phases and elements may have used any of our builds. Put on one zero, their energies agreed within 0.13 meV per atom in nine of ten, but about one magnetic run in fifty ended in another state."}, "notes": ["The moments are spins alone, and a site's is that within a sphere whose radius is about 0.4 of its atom's shortest bond.", "A label such as O2 counts that element's sites, in the structure's order.", "Without a U, the gap in r²SCAN+rVV10 of a compound with moments on an open d shell can be several times too narrow."], "caution": "Some of these results are doubtful; see the notes after them.", "values": {"magnetic_order": "antiferromagnetic", "kind_of_order_is_decided_in_this_method": true, "net_moment_μB_per_formula_unit": 0.0, "site_moments_μB": {"Co": [2.56, -2.56], "O2": [0.03, -0.03], "O3": [0.03, -0.03], "O9": [0.03, -0.03]}, "list_of_orders": [{"order": "spins opposed in none of the Co–Co pairs at 4.97 Å, all at 5.00 Å, all at 5.50 Å and none at 10.98 Å", "energy_meV_per_magnetic_atom": -5.8}, {"order": "spins opposed in none of the Co–Co pairs at 4.97 Å, all at 5.00 Å, all at 5.50 Å and all at 10.98 Å", "energy_meV_per_magnetic_atom": -5.8}, {"order": "the ground state's order (spins opposed in all of the Co–Co pairs at 4.97 Å, all at 5.00 Å, all at 5.50 Å and all at 10.98 Å)", "energy_meV_per_magnetic_atom": -5.8}, {"order": "spins opposed in all of the Co–Co pairs at 4.97 Å, all at 5.00 Å, all at 5.50 Å and none at 10.98 Å", "energy_meV_per_magnetic_atom": -5.8}, {"order": "parallel spins", "energy_meV_per_magnetic_atom": 0}]}, "structure": {"cell": {"a": 7.074, "b": 9.157, "c": 11.841, "alpha": 92.11, "beta": 109.42, "gamma": 109.62}, "sites": [["N", "2i", 0.0305, 0.3935, 0.1381], ["H", "2i", 0.0095, 0.987, 0.1573], ["H", "2i", -0.0112, 0.5178, 0.3913], ["H", "2i", 0.0172, 0.4473, 0.2119], ["H", "2i", 0.2044, 0.6446, 0.6796], ["H", "2i", 0.2708, 0.1157, 0.9175], ["H", "2i", 0.2421, 0.9307, 0.0698], ["H", "2i", 0.2718, 0.7747, 0.9006], ["H", "2i", 0.281, 0.0348, 0.4579], ["H", "2i", 0.3008, 0.3997, 0.7205], ["H", "2i", 0.3376, 0.5549, 0.1781], ["H", "2i", 0.4023, 0.4052, 0.0227], ["H", "2i", 0.4691, 0.881, 0.7404], ["H", "2i", 0.4095, 0.8193, 0.2496], ["H", "2i", 0.4419, 0.2456, 0.2823], ["Co", "2i", 0.1015, 0.2733, 0.4563], ["C", "2i", 0.0824, 0.2267, 0.9615], ["C", "2i", 0.1171, 0.1298, 0.8713], ["C", "2i", 0.11, 0.8241, 0.0169], ["C", "2i", 0.1306, 0.1983, 0.756], ["C", "2i", 0.1316, 0.7398, 0.9263], ["C", "2i", 0.2172, 0.4475, 0.1199], ["C", "2i", 0.2477, 0.3648, 0.0327], ["C", "2i", 0.5012, 0.5344, 0.5604], ["P", "2i", 0.1336, 0.8016, 0.3446], ["P", "2i", 0.2297, 0.075, 0.6807], ["O", "2i", 0.047, 0.5866, 0.6528], ["O", "2i", 0.0944, 0.7228, 0.4496], ["O", "2i", 0.0963, 0.9061, 0.6765], ["O", "2i", 0.2186, 0.7205, 0.2713], ["O", "2i", 0.2369, 0.1291, 0.5621], ["O", "2i", 0.2817, 0.3568, 0.7922], ["O", "2i", 0.2914, 0.9786, 0.3876], ["O", "2i", 0.3407, 0.4641, 0.588], ["O", "2i", 0.3389, 0.3459, 0.3782], ["O", "2i", 0.4647, 0.1063, 0.7718], ["O", "2i", 0.4726, 0.7798, 0.7597]], "relaxed_in": "r²SCAN+rVV10", "starting_structure": "a measured one from the Crystallography Open Database"}, "ground_state": {"method": "r²SCAN+rVV10", "program": "dft", "energy_above_hull_meV_per_atom": 158}, "notes_on_the_results": {"notes": ["By their coarse meshes of k-points, the list's energies can be several meV off.", "Its volume ends 5% smaller than in the measured structure from which it began. The calculation leaves out thermal and zero-point expansion.", "Spins are opposed in all of the Co–Co pairs at 4.97 Å and in all at 5.00 Å. The spins form alternating (010) layers, 3.9 to 4.6 Å apart.", "This is the lowest state found from 17 collinear starts. The list's distances and energies, per Co, are from rougher runs with fewer k-points, on the structure relaxed from parallel spins. With the two compared states relaxed and with the full k-points, this state lies 5.8 meV per Co below parallel spins. The list leaves out further states, from −5.8 up."]}}